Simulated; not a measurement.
{"formula": "Cr3NiIr4", "space_group": "I4/mmm", "property": "plasma frequency and Fermi velocity", "method": {"name": "r²SCAN", "program": "The DFT code and BoltzTraP2 26.3.1", "known_error": "In our tests on 28 metals, its plasma frequencies missed the measured ones by 13% in the median and were mostly too high, most of all in the magnets Fe and FeSn, at 1.7 and 2.6 times the measured."}, "notes": ["BoltzTraP2 interpolated the bands from 1620 irreducible k-points. The sums over the Fermi surface are at 300 K, without spin–orbit coupling. The plasma frequency is Drude's, unscreened. All electrons are taken to have one mean free path λ, which isn't calculated. Correlations that make electrons heavier are left out.", "These are the figures of the magnetic order that is given, and can change much with that order.", "The remaining notes are on the crystal's structure and ground state.", "r²SCAN puts the magnetic metals Cr, Fe and Co too low in energy beside many of their compounds, so one that has been made can seem unstable, most of all where that element is among its competing phases.", "r²SCAN can give a metal moments that are too large, or that the real one lacks, and can choose the wrong order.", "r²SCAN's large moments on Cr made several metals' volumes over 5% too large in our tests."], "structure": {"cell": {"a": 3.8, "c": 14.676}, "sites": [["Cr", "2a", 0, 0, 0], ["Cr", "4e", 0, 0, 0.2507], ["Ni", "2b", 0, 0, 0.5], ["Ir", "8g", 0, 0.5, 0.1227]], "relaxed_in": "r²SCAN", "starting_structure": "a calculated one from the Alexandria database"}, "values": {"plasma_frequency_eV": 4.08, "rms_fermi_velocity_1e5_m_per_s": 2.91, "resistivity_times_mean_free_path_1e-16_ohm_m2": 9.63, "lowest_plasma_frequency_eV": 2.35, "highest_plasma_frequency_eV": 4.71, "resistivity_times_mean_free_path_along_best_axis_1e-16_ohm_m2": 7.46, "resistivity_times_mean_free_path_along_worst_axis_1e-16_ohm_m2": 22.9}, "ground_state": {"method": "r²SCAN", "program": "dft", "energy_above_hull_meV_per_atom": 26, "magnetic_order": "antiferromagnetic"}, "notes_on_the_results": {"notes": ["The plasma frequency is 4.71 eV in the ab plane and 2.35 along c, with a root mean square of 4.08. On their own k-mesh, these sums have 0.99 states per eV and atom at the Fermi level.", "The resistivity times λ is 7.46 × 10⁻¹⁶ Ω m² in the ab plane and 22.9 along c, with a harmonic mean of 9.63."]}, "run_times": {"this_property": ["r²SCAN single point with band energies, 14 runs (16 atoms, 400 k-points, spin-polarised): from 23 s (bands at 45 k-points) to 78 s (bands at 320 k-points) on 16 vCPUs, summing to 13 min.", "BoltzTraP2, band interpolation and Boltzmann transport, 5 runs (16 atoms, 36 bands): from 8 s (45 irreducible k-points) to 49 s (1,620 irreducible k-points) on 4 vCPUs (AMD EPYC), summing to 90 s.", "Together these used 3.5 vCPU-hours."]}}